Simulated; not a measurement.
{"formula": "LaY15O24", "space_group": "C2", "property": "band gap under pressure", "method": {"name": "r²SCAN, from cells of slightly less and more volume with the shape and atoms relaxed, at 0 K", "program": "dft", "known_error": "In our tests of r²SCAN on nine mostly stiff crystals without moments, the gap's dE/d ln V was on average 1.0 eV from the measured one and its dE/dP 7 meV per GPa, though a soft crystal's error per GPa can be many times that."}, "notes": ["The remaining notes are on the crystal's structure and ground state.", "The gap in r²SCAN is typically 20 to 30% too narrow, by our tests."], "values": {"gap_slope_with_pressure_meV_per_GPa": 23.5, "gap_slope_with_log_volume_eV": -3.43, "least_direct_gap_slope_with_log_volume_eV": -3.83, "hydrostatic_bulk_modulus_GPa": 146}, "structure": {"cell": {"a": 15.03, "b": 10.663, "c": 10.654, "beta": 134.82}, "sites": [["La", "2a", 0, 0.0006, 0], ["Y", "2a", 0, 0.5058, 0], ["Y", "2b", 0, 0.4396, 0.5], ["Y", "2b", 0, 0.9404, 0.5], ["Y", "4c", 0.0324, 0.7202, 0.2847], ["Y", "4c", 0.0342, 0.2244, 0.7833], ["Y", "4c", 0.2473, 0.2197, 0.745], ["Y", "4c", 0.2476, 0.4712, 0.5282], ["Y", "4c", 0.2491, 0.4733, 0.033], ["Y", "4c", 0.2486, 0.7244, 0.7482], ["O", "4c", 0.1087, 0.0923, 0.7068], ["O", "4c", 0.1094, 0.3534, 0.0115], ["O", "4c", 0.1092, 0.5925, 0.5117], ["O", "4c", 0.1159, 0.8459, 0.2209], ["O", "4c", 0.117, 0.3217, 0.4773], ["O", "4c", 0.1201, 0.6255, 0.981], ["O", "4c", 0.1195, 0.8224, 0.7605], ["O", "4c", 0.1243, 0.1264, 0.2712], ["O", "4c", 0.1506, 0.5792, 0.2806], ["O", "4c", 0.151, 0.8633, 0.5222], ["O", "4c", 0.1537, 0.3634, 0.7831], ["O", "4c", 0.158, 0.0887, 0.0239]], "relaxed_in": "r²SCAN", "starting_structure": "a guess, made by putting other elements into another crystal's structure, and relaxing or resizing it with learned potentials"}, "ground_state": {"method": "r²SCAN", "program": "dft", "energy_above_hull_meV_per_atom": 7, "band_gap_eV": 4.52, "magnetic_order": "none"}, "notes_on_the_results": {"notes": ["With 2% less and more volume (steps of 0.02 in ln V), and the shape and atoms relaxed, the pressure changes by +3.05 and −2.80 GPa, which is a bulk modulus of 146 GPa. Each 1% of volume changes a by 0.35%, b by 0.32% and c by 0.34%, and the angles too.", "The r²SCAN gap changes by +69 meV when squeezed and by −69 meV when stretched, so dE/d ln V is −3.43 eV and dE/dP is 23.5 meV per GPa.", "The least direct gap changes by +77 meV when squeezed and by −76 meV when stretched, so its dE/d ln V is −3.83 eV and its dE/dP is 26.1 meV per GPa."]}, "run_times": {"this_property": ["r²SCAN relaxation in a fixed cell, 7 runs (40 atoms, 4×4×4 k-mesh): from 56 s (2 steps) to 3.2 min (4 steps) on 16 vCPUs, summing to 11 min.", "r²SCAN single point with band energies, 3 runs (40 atoms, 24 k-points, bands at 15 k-points): 24 to 28 s each on 16 vCPUs (AMD EPYC), summing to 77 s.", "Together these used 3.3 vCPU-hours."]}}